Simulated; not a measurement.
{"formula": "Ge(SeO3)2", "space_group": "P2_1/c", "property": "point defect", "of": {"defect": "C on O's site", "site": ["O", "4e", 0.2839, 0.1604, 0.9828]}, "method": {"name": "DD-RSH-CAM supercell at one k-point, with the atoms held where r²SCAN left them after a search in PBEsol, and corrected for its size", "program": "VASP 6.6.1, with our DFT code for the band gap and the permittivities, and pydefect 0.10.1 for the correction", "known_error": "Four deep acceptors' levels were 0.4 to 1.2 eV deeper than measured."}, "notes": ["The remaining notes are on the crystal's structure and ground state.", "The gap in r²SCAN is typically 20 to 30% too narrow, by our tests."], "caution": "Some of these results are doubtful; see the notes after them.", "values": {"host_band_gap_eV": 7.81, "stable_charges": null, "transition_levels": [{"charges": "+4/+3", "above_valence_band_eV": 1.17, "below_conduction_band_eV": 6.64}, {"charges": "+3/+1", "above_valence_band_eV": null, "below_conduction_band_eV": null}, {"charges": "+1/0", "above_valence_band_eV": null, "below_conduction_band_eV": null}, {"charges": "0/-1", "above_valence_band_eV": null, "below_conduction_band_eV": null}, {"charges": "-1/-2", "above_valence_band_eV": 5.36, "below_conduction_band_eV": 2.45}]}, "structure": {"cell": {"a": 5.067, "b": 6.879, "c": 8.83, "beta": 124.1}, "sites": [["Ge", "2a", 0, 0, 0], ["Se", "4e", 0.3106, 0.1727, 0.7964], ["O", "4e", 0.1951, 0.0891, 0.242], ["O", "4e", 0.2882, 0.7128, 0.5872], ["O", "4e", 0.2839, 0.1604, 0.9828]], "relaxed_in": "r²SCAN", "starting_structure": "a calculated one from the Materials Project"}, "ground_state": {"method": "r²SCAN", "program": "our DFT code", "energy_above_hull_meV_per_atom": 0, "magnetic_order": "none"}, "notes_on_the_results": {"notes": ["Charges from +4 to −2 were calculated, in a supercell of 72 atoms whose images lie 10.1 Å apart. There, at one mean-value k-point, away from Γ, VASP relaxed 29 defect structures with PBEsol, and then, with r²SCAN, the best at each charge that the defect held. A relaxation stops, often at its first step in the second functional, once it is predicted to gain under 4 meV more in the first or 8 meV in the second, and that gain is counted. One that runs out of steps may have up to 50 meV left. The size correction (after Kumagai and Oba) uses a static permittivity of 6.4 to 8.9 by axis. Of three sites it is on the one that is lowest at a charge of −2, by 0.71 and 0.82 eV in PBEsol. Its other charges were started only there, and on another site its levels may differ.", "VASP then ran DD-RSH-CAM on seven of the defect's structures and on the perfect cell, with the atoms held. Those are the states that were stable in r²SCAN or might become so, and the hybrid hasn't tested any other charge. The valence-band top is the perfect cell's highest level, moved by r²SCAN's step from its k-point to the true top, and the gap of 7.8 eV is DD-RSH-CAM's by our DFT code. DD-RSH-CAM's share of exact exchange falls from 100% at short range to 30% at long range, which is the inverse of the crystal's electronic permittivity, and is half way between at 0.4 Å.", "The study in r²SCAN has these doubts. At a charge of 0 the search missed a lower structure, that of the next charge, so its energy and levels aren't settled. That charge may be the lowest in mid-gap, so the energy there isn't settled. The hybrid ran only on its structures, so a level beside a charge of 0 isn't settled here either.", "At a charge of +2 it was run only without spin, between two states that have spin. So a lower state there may have been missed, and the level that skips it isn't settled.", "As the Fermi level rises through the gap, the defect's charge seems to go from +4 to +3, then +1, then 0, then −1, then −2. (+4/+3) lies 1.17 eV above the valence-band top and 6.64 eV below the conduction-band bottom. (+3/+1) isn't settled, and came out 3.04 eV above the valence-band top and 4.77 eV below the conduction-band bottom. It takes more than one electron at once (negative U), and there the charge +2 lies 0.38 eV higher. (+1/0) isn't settled, and came out 4.45 eV above the valence-band top and 3.35 eV below the conduction-band bottom. (0/−1) isn't settled, and came out 4.62 eV above the valence-band top and 3.18 eV below the conduction-band bottom. (−1/−2) lies 5.36 eV above the valence-band top and 2.45 eV below the conduction-band bottom.", "Counting from the valence-band top, the study from r²SCAN's energies, in HSE06's gap of 5.8 eV, has (+4/+3) at 0.24 eV; (+3/+2) at 1.94 eV; (+2/+1) at 1.96 eV; (+1/−1) at 3.30 eV; (−1/−2) at 4.03 eV. That puts (+4/+3) 5.59 eV, (+3/+2) 3.89 eV, (+2/+1) 3.86 eV, (+1/−1) 2.53 eV and (−1/−2) 1.80 eV below HSE06's conduction-band bottom. Not all of that study's levels are settled.", "At a charge of −2, it has 1 O at 1.24 Å, 1 Se at 1.86 Å and 1 Ge at 1.98 Å, where O had 1 Se at 1.73 Å and 1 Ge at 1.89 Å, and one O atom has moved 2.6 Å off its site. At a charge of −1, with one unpaired electron and 42% of the atoms' spin on one Ge, it has 1 O at 1.24 Å, 1 Se at 1.89 Å and 1 Ge at 1.99 Å, where O had 1 Se at 1.73 Å and 1 Ge at 1.89 Å, and one O atom has moved 2.7 Å off its site. At a charge of 0, it has 1 O at 1.19 Å and 1 Ge at 2.04 Å, where O had 1 Se at 1.73 Å and 1 Ge at 1.89 Å (of which 1 Se is now 2.08 Å away), and lies 1.8 Å off the site, and one O atom has moved 1.4 Å off its site. At a charge of +1, with one unpaired electron and 65% of the atoms' spin on one Se, it has 1 O at 1.18 Å, where O had 1 Se at 1.73 Å and 1 Ge at 1.89 Å (of which 1 Ge is now 2.10 Å away and 1 Se is now 2.15 Å away), and lies 0.9 Å off the site, and 2 O atoms have moved 1.2 to 1.5 Å towards the defect's site. At a charge of +3, with one unpaired electron and 63% of the atoms' spin on one Se, it has 1 O at 1.13 Å, where O had 1 Se at 1.73 Å and 1 Ge at 1.89 Å (of which 1 Ge is now 2.36 Å away and 1 Se is now 3.41 Å away), and lies 0.7 Å off the site, and one Se atom has moved 1.9 Å away from the defect's site.", "At a charge of 0, DD-RSH-CAM leaves a force of 2.4 eV/Å, net of any in the perfect cell, on an atom, so that state might gain up to some tenths of an eV by relaxing.", "No charge more positive than +4 was calculated, though it may reach one, so a level may be missing. Only the nearest neighbours are listed, so longer bonds may be left out.", "In the study in r²SCAN, the last hole at a charge of +4 is bound hardly more deeply, if at all, than one that traps itself in the perfect crystal, which gains 0.59 eV with its self-interaction avoided. So it may belong or pass to the host, and that charge may not be stable. In our tests on nine oxides of Zn, Cd or main-group metals, DD-RSH-CAM's gap was always wider than the measured one, by 0.7 eV on average. So this gap may be too wide, and levels may lie nearer one edge or both than is given."]}, "run_times": {"this_property": ["Our DFT code, r²SCAN DFPT permittivity and Born charges with their ground state (18 atoms, 40 k-points, further k-points of its own for the field's response): 12 s on 16 vCPUs (AMD EPYC).", "Our DFT code, RPA@r²SCAN dielectric matrix at one q-point with its ground state (18 atoms, 2 k-points, 1,063 empty bands, 150 eV screening cutoff): 24 s on 16 vCPUs (AMD EPYC).", "Our DFT code, DD-RSH-CAM single point (18 atoms, 24 k-points): 55 s on 16 vCPUs (Intel Xeon).", "Our DFT code, DD-RSH-CAM's screened stand-in single point with band energies (18 atoms, 24 k-points, bands at 5 k-points): 84 s on 16 vCPUs (AMD EPYC).", "Our DFT code, r²SCAN single point (18 atoms, 40 k-points): 8 s on 4 vCPUs (AMD EPYC).", "Our DFT code, HSE06 single point with band energies (18 atoms, 24 k-points, bands at 5 k-points): 74 s on 16 vCPUs (AMD EPYC).", "Our DFT code, r²SCAN single point with band energies (18 atoms, 72 k-points, bands at 4 k-points): 12 s on 4 vCPUs (AMD EPYC).", "Our DFT code, r²SCAN DFPT Γ-point phonons, permittivity and Born charges with their ground state (18 atoms, 40 k-points, further k-points of its own for the field's response): 30 s on 16 vCPUs (AMD EPYC).", "pydefect, finite-size charge corrections, 35 runs: 2 to 6 s each on 4 vCPUs, summing to 88 s.", "Its runs, timed or not, include those on the perfect crystal, and the semilocal search for the defect's structures."]}}